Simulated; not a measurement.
{"formula": "Pb5O4(SO4)", "space_group": "P2_1/c", "property": "point defect", "of": {"defect": "Sr on Pb's site", "site": ["Pb", "4e", 0.1363, 0.5856, 0.3804]}, "method": {"name": "DD-RSH-CAM supercell at one k-point, with the atoms held where r²SCAN left them after a search in PBEsol, and corrected for its size", "program": "VASP 6.6.1, with our DFT code for the band gap and the permittivities, and pydefect 0.10.1 for the correction"}, "notes": ["An electron that might trap itself beside it wasn't sought. Only the nearest neighbours are listed, so longer bonds may be left out.", "In our tests on nine oxides of Zn, Cd or main-group metals, DD-RSH-CAM's gap was always wider than the measured one, by 0.7 eV on average. So this gap may be too wide, and levels may lie nearer one edge or both than is given.", "The remaining notes are on the crystal's structure and ground state.", "The gap in r²SCAN is typically 20 to 30% too narrow, by our tests.", "With spin–orbit coupling a gap in r²SCAN is usually too narrow, so it needn't be nearer the real one than the gap without."], "caution": "Some of these results are doubtful; see the notes after them.", "structure": {"cell": {"a": 7.324, "b": 11.988, "c": 11.62, "beta": 91.23}, "sites": [["Pb", "4e", 0.1039, 0.2382, 0.3824], ["Pb", "4e", 0.1226, 0.5901, 0.8925], ["Pb", "4e", 0.1363, 0.5856, 0.3804], ["Pb", "4e", 0.3764, 0.7484, 0.6184], ["Pb", "4e", 0.3772, 0.0618, 0.6156], ["S", "4e", 0.3579, 0.0988, 0.1527], ["O", "4e", 0.1331, 0.7325, 0.4929], ["O", "4e", 0.1319, 0.0841, 0.4902], ["O", "4e", 0.1422, 0.668, 0.2107], ["O", "4e", 0.2025, 0.1757, 0.1259], ["O", "4e", 0.3244, -0.0104, 0.0993], ["O", "4e", 0.3741, 0.0863, 0.2808], ["O", "4e", 0.3904, 0.5946, 0.005], ["O", "4e", 0.4709, 0.6514, 0.3887]], "relaxed_in": "r²SCAN", "starting_structure": "a measured one from the Crystallography Open Database"}, "values": {"host_band_gap_eV": 4.26, "stable_charges": null, "transition_levels": [{"charges": "+1/0", "above_valence_band_eV": null, "below_conduction_band_eV": null}]}, "ground_state": {"method": "r²SCAN", "program": "our DFT code", "energy_above_hull_meV_per_atom": 0, "magnetic_order": "none"}, "notes_on_the_results": {"notes": ["Charges from +2 to −2 were calculated, in a supercell of 112 atoms whose images lie 13.6 Å apart. There, at one mean-value k-point, away from Γ, VASP relaxed 19 defect structures with PBEsol, and then, with r²SCAN, the best at each charge that the defect held. A relaxation stops, often at its first step in the second functional, once it is predicted to gain under 4 meV more in the first or 8 meV in the second, and that gain is counted. One that runs out of steps may have up to 50 meV left. The size correction (after Kumagai and Oba) uses a static permittivity of 14 to 22 by axis. Of three sites it is on the one that is lowest at a charge of 0, by 0.11 and 0.14 eV in PBEsol. Its other charges were started only there, and on another site its levels may differ. Of the five sites that Pb has, only three were calculated.", "VASP then ran DD-RSH-CAM on three of the defect's structures and on the perfect cell, with the atoms held. Those are the states that were stable in r²SCAN or might become so, and the hybrid hasn't tested any other charge. The valence-band top is the perfect cell's highest level, moved by r²SCAN's step from its k-point to the true top, and the gap of 4.3 eV is DD-RSH-CAM's by our DFT code. These values leave out spin–orbit coupling, which narrows the ground state's gap by 0.13 eV. DD-RSH-CAM's share of exact exchange falls from 100% at short range to 22% at long range, which is the inverse of the crystal's electronic permittivity, and is half way between at 0.4 Å.", "The study in r²SCAN has these doubts. A hole traps itself beside it by 0.39 eV, and in the perfect crystal by 0.41 eV, so the defect hardly binds it, and the energy and levels at a charge of +1 aren't counted. The hybrid ran only on its structures, so a level beside a charge of +1 isn't settled here either.", "As the Fermi level rises through the gap, the defect's charge seems to go from +1 to 0. (+1/0) isn't settled, and came out 0.68 eV above the valence-band top and 3.58 eV below the conduction-band bottom. No negative state was found to be stable in the gap.", "Counting from the valence-band top, the study from r²SCAN's energies, in HSE06's gap of 3.4 eV, has (+1/0) at 0.39 eV. That puts (+1/0) 3.06 eV below HSE06's conduction-band bottom. That study's energy at a charge of +1 isn't plain r²SCAN's, whose self-interaction tends to spread a carrier. The trapped hole's energy is taken from its orbital, as calculated in the same structure without that carrier. Not all of that study's levels are settled.", "At a charge of 0, it has 5 O at 2.36 to 2.67 Å, where Pb had 3 O at 2.19 to 2.57 Å, and 5 O atoms have moved 0.8 to 1.0 Å off their sites. At a charge of +1, with one unpaired electron and 71% of the atoms' spin on one O and one Pb, it has 6 O at 2.34 to 2.85 Å, where Pb had 4 O at 2.19 to 2.71 Å, and 7 O atoms have moved 0.8 to 1.0 Å off their sites.", "At a charge of +2, DD-RSH-CAM leaves a force of 2.4 eV/Å, net of any in the perfect cell, on an atom of a localised state that misses being stable by 0.15 eV, so that state might gain up to some tenths of an eV by relaxing. With self-interaction taken out, the study in r²SCAN traps a hole 0.39 eV from the valence-band top, at a charge of +1. Methods can differ by half an eV or more on such a carrier, even on one structure.", "The remaining notes are on the crystal's structure and ground state.", "The ground state's band edges weren't searched for again with spin–orbit coupling, so its gap with that may be too wide."], "on_the_method": {"known_error": "This sort of defect wasn't checked systematically, but donors' levels deeper than 0.1 eV were 0.4 eV from measured ones on average, and anion vacancies' 0.2 eV."}}, "run_times": {"this_property": ["Our DFT code, r²SCAN DFPT permittivity and Born charges with their ground state (56 atoms, 16 k-points, further k-points of its own for the field's response): 1.9 min on 16 vCPUs (Intel Xeon).", "Our DFT code, RPA@r²SCAN dielectric matrix at one q-point with its ground state (56 atoms, 2 k-points, 4,255 empty bands, 100 eV screening cutoff): 13 min on 16 vCPUs (Intel Xeon).", "Our DFT code, DD-RSH-CAM single point (56 atoms, 6 k-points): 3.2 min on 32 vCPUs (AMD EPYC).", "Our DFT code, DD-RSH-CAM's screened stand-in single point with band energies (56 atoms, 6 k-points, bands at 1 k-point): 6.0 min on 32 vCPUs (Intel Xeon).", "Our DFT code, r²SCAN single point, 2 runs (56 atoms): 18 s (8 k-points) and 55 s (40 k-points) on 16 vCPUs (Intel Xeon).", "Our DFT code, HSE06 single point with band energies (56 atoms, 6 k-points, bands at 1 k-point): 5.1 min on 32 vCPUs (Intel Xeon).", "Our DFT code, r²SCAN single point with band energies (56 atoms, 24 k-points, bands at 4 k-points): 36 s on 16 vCPUs (Intel Xeon).", "Our DFT code, r²SCAN DFPT Γ-point phonons, permittivity and Born charges with their ground state (56 atoms, 16 k-points, further k-points of its own for the field's response): 11 min on 16 vCPUs (Intel Xeon).", "pydefect, finite-size charge corrections, 22 runs: 2 to 6 s each on 4 vCPUs, summing to 64 s.", "Its runs, timed or not, include those on the perfect crystal, and the semilocal search for the defect's structures."]}}